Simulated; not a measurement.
{"formula": "ZnPdPt2O6", "space_group": "Cmmm", "property": "lattice thermal conductivity", "of": {"temperature_K": 300}, "method": {"name": "the phonons' Boltzmann equation with three-phonon, four-phonon and isotope scattering, and wave-like tunnelling between branches, on forces from r²SCAN", "program": "The DFT code, phono3py 4.13 and FourPhonon 1.3, with our own scripts for the force constants", "known_error": "In our test of r²SCAN near 300 K on 44 crystals that are bonded in three dimensions, it lay typically 13% above single crystals' measured values and 50% above polycrystals', and one in ten was off by a factor of 2."}, "notes": ["The conductivity is a mean over directions, for the perfect lattice as it is at 0 K, whether or not that survives to this temperature.", "The force constants were fitted to the forces in 128 randomly displaced supercells, with Born charges found by perturbation theory with r²SCAN.", "The strongest bonds set the cubic forces' share, which says little of a loosely held atom.", "The carriers' medians are weighted by the heat that each mode carries, and that of the free path needn't be the product of the other two. These medians follow whichever modes still carry the heat, so more scattering can raise them.", "Branches are counted from the lowest at each wavevector.", "The phonons' mesh has 910 wavevectors, and a listed mode's share of the heat is that of all its equivalent wavevectors together. The modes nearest Γ also stand for the longer waves that the mesh misses, so their shares, and those of the lowest frequencies, depend on the mesh.", "Tunnelling between branches is in the conductivity, and is left out of the shares of the heat and of the medians.", "The grains' walls are taken to scatter every phonon. The values by axis within one grain include tunnelling.", "The crystal is taken as perfectly ordered, and any mixing of its elements on one kind of site, as in a solid solution, would usually lower the conductivity, and greatly if their masses differ widely.", "An element's sites are numbered in the order in which the structure lists them.", "Wavevectors q are in the reciprocal axes of the conventional cell. After ≡ comes the shortest equivalent one.", "The values leave out spin–orbit coupling.", "The remaining notes are on the crystal's structure and ground state.", "The gap of an oxide of Zn, Cd, In or tetravalent Sn in r²SCAN is often half the real one."], "values": {"conductivity_W_per_m_K": 21, "conductivity_by_axis_W_per_m_K": {"a": 19, "b": 14, "c": 29}, "isotopically_pure_conductivity_W_per_m_K": 21, "conductivity_in_100_nm_grains_W_per_m_K": 11, "conductivity_by_axis_within_one_100_nm_grain_W_per_m_K": {"a": 8.2, "b": 7.4, "c": 16}, "frequency_below_which_heat_is_carried_in_100_nm_grains_cm-1": {"50%": 118, "90%": 367}, "percent_of_heat_by_the_lowest_three_branches_in_100_nm_grains": 48, "lattice_thermal_diffusivity_mm2_per_s": 7.6, "isochoric_heat_capacity_MJ_per_m3_K": 2.72, "heat_carriers": {"median_free_path_nm": 88, "median_speed_km_per_s": 3.0, "median_lifetime_ps": 23, "percent_of_heat_capacity_that_carries_half_the_heat": 0.9}, "frequency_below_which_heat_is_carried_cm-1": {"50%": 63, "90%": 217}, "percent_of_heat_by_frequency_cm-1": {"0 to 50": 36, "50 to 100": 30, "100 to 150": 15, "150 to 200": 8, "200 to 250": 4, "250 to 300": 1, "300 to 350": 1, "350 to 400": 1, "over 400": 4}, "percent_of_heat_by_branch": {"1": 17, "2": 31, "3": 21, "4": 7, "5": 3, "6": 3, "7 to 30": 18}, "modes_that_carry_the_most_heat": [{"branch": 2, "at": "q = (0, 0, 1/13)", "equivalent_wavevectors": 2, "frequency_cm-1": 22, "speed_km_per_s": 2.7, "lifetime_ps": 730, "percent_of_heat": 4.7}, {"branch": 1, "at": "q = (1/7, 0, 0)", "equivalent_wavevectors": 2, "frequency_cm-1": 18, "speed_km_per_s": 2.7, "lifetime_ps": 930, "percent_of_heat": 4.6}, {"branch": 3, "at": "q = (0, 0, 1/13)", "equivalent_wavevectors": 2, "frequency_cm-1": 49, "speed_km_per_s": 5.9, "lifetime_ps": 130, "percent_of_heat": 3.8}, {"branch": 2, "at": "q = (1/7, 1/5, 0)", "equivalent_wavevectors": 4, "frequency_cm-1": 31, "speed_km_per_s": 3.2, "lifetime_ps": 210, "percent_of_heat": 2.6}, {"branch": 3, "at": "q = (0, 1/5, 0)", "equivalent_wavevectors": 2, "frequency_cm-1": 41, "speed_km_per_s": 6.0, "lifetime_ps": 110, "percent_of_heat": 2.6}, {"branch": 2, "at": "q = (0, 1/5, 1/13)", "equivalent_wavevectors": 4, "frequency_cm-1": 33, "speed_km_per_s": 3.6, "lifetime_ps": 120, "percent_of_heat": 2.1}, {"branch": 3, "at": "q = (1/7, 0, 1/13)", "equivalent_wavevectors": 4, "frequency_cm-1": 59, "speed_km_per_s": 5.5, "lifetime_ps": 48, "percent_of_heat": 1.9}, {"branch": 3, "at": "q = (1/7, 0, 0)", "equivalent_wavevectors": 2, "frequency_cm-1": 40, "speed_km_per_s": 5.9, "lifetime_ps": 78, "percent_of_heat": 1.8}], "heat_capacity_weighted_anharmonic_linewidth_percent_of_frequency": 1.3, "cubic_forces_at_classical_thermal_displacements_percent_of_harmonic": 12, "four_phonon_percent_of_heat_carrying_phonons_scattering": 12, "tunnelling_percent_of_conductivity": 1}, "structure": {"cell": {"a": 7.097, "b": 9.95, "c": 3.156}, "sites": [["Zn", "2a", 0, 0, 0], ["Pd", "2b", 0.5, 0, 0], ["Pt", "4f", 0.25, 0.25, 0.5], ["O", "4j", 0, 0.1494, 0.5], ["O", "8p", 0.2108, 0.3719, 0]], "relaxed_in": "r²SCAN", "starting_structure": "a calculated one, made by putting other elements into a structure from the Materials Project or the Crystallography Open Database and relaxing it with the learned potential PET-OMat"}, "ground_state": {"method": "r²SCAN", "program": "dft", "energy_above_hull_meV_per_atom": 0, "magnetic_order": "none"}, "notes_on_the_results": {"notes": ["The conductivity would be 17% higher without four-phonon scattering, and 1% lower in the relaxation-time approximation.", "Our own correction for the longest sound waves, which phono3py's mesh samples poorly, gives 14% of the conductivity.", "By the fitted force constants, the lowest optical mode at Γ is 95 cm⁻¹, moving the atoms mostly along a, with 84% of its kinetic energy on Zn and 14% on Pt; and the lowest mode of the waves that double the cell, at the zone-boundary point q = (1, 0, 0) ≡ (0, 1, 0), is 30 cm⁻¹, moving the atoms mostly along c, with 82% of its kinetic energy on Pt and 18% on O (13% on O2). Under 40 cm⁻¹ the fit can be off by tens of cm⁻¹, and can hide a weak instability. A mode can be low because its atoms are heavy, so these shares needn't show which atom is held most loosely.", "A separate calculation of its harmonic spectrum, by frozen waves, found no imaginary mode at its own wavevectors."]}, "run_times": {"this_property": ["Drawing of randomly displaced supercells: 2 s on 4 vCPUs (AMD EPYC).", "r²SCAN single point, 98 runs: from 7 s (50 atoms, 12 k-points) to 31 s (50 atoms, 36 k-points) on 16 vCPUs (AMD EPYC), summing to 23 min.", "r²SCAN single point, 34 runs: from 13 s (30 atoms, 18 k-points) to 27 s (40 atoms, 12 k-points) on 4 vCPUs (AMD EPYC), summing to 11 min.", "r²SCAN DFPT permittivity and Born charges with their ground state (10 atoms, 240 k-points, further k-points of its own for the field's response): 27 s on 16 vCPUs (AMD EPYC).", "phono3py and FourPhonon, phonon Boltzmann transport with three-phonon scattering and randomly sampled four-phonon processes, after a fit of force constants to given forces (10 atoms, 910 three-phonon q-points): 3.2 min on 16 vCPUs (Intel Xeon).", "Together these used 7.9 vCPU-hours."]}}